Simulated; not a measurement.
{"formula": "Ag3SbF12", "space_group": "P-1", "property": "dielectric response", "method": {"name": "PBEsol+U (U = 5 eV on Ag) perturbation theory, at 0 K, in its magnetic order", "program": "dft", "known_error": "In our tests of PBEsol on magnetic insulators, nearly all with a U, the electronic permittivity was typically 17% above the measured one (17 crystals, whose mean errors ran from 5 to 40%), and the static one typically 15% off, mostly too high, and at worst by about 43% (19, many measured at room temperature), but no tested crystal had a moment on a 4d or 5d metal."}, "notes": ["The indices and the reflectance, at normal incidence, hold well below the gap and above the vibrations, and the polarisability is by Clausius and Mossotti's relation. A single permittivity is a mean over directions, and the single index and the reflectance follow from the mean electronic permittivity. The principal indices are listed lowest first, and the birefringence is their spread.", "Tensors have x along a and y in the plane of a and b, and a Born tensor is that of the atom at its site's listed position, with a row for each direction of the field. An element's sites are numbered in the structure's order.", "The listed frequencies are harmonic, at Γ and transverse, with each degenerate set given once. Stability away from Γ wasn't calculated.", "The values leave out spin–orbit coupling.", "The remaining notes are on the crystal's structure and ground state.", "r²SCAN can choose the wrong magnetic order, or give one to a crystal that really has none."], "caution": "Some of these results are doubtful; see the notes after them.", "values": {"static_permittivity": 6.61, "electronic_permittivity": 4.13, "ionic_permittivity": 2.48, "refractive_index": 2.03, "principal_refractive_indices": [1.8, 1.929, 2.327], "birefringence": 0.527, "reflectance_below_the_gap": 0.116, "electronic_polarisability_Å3_per_formula_unit": 29.2, "static_permittivity_tensor": [[5.87, -0.1, 0.7], [-0.1, 6.57, 0.64], [0.7, 0.64, 7.4]], "electronic_permittivity_tensor": [[3.43, -0.17, 0.27], [-0.17, 3.66, 0.42], [0.27, 0.42, 5.29]], "born_charges_e": [{"site": "Ag1", "mean": 2.75, "tensor": [[2.24, -0.42, 0.32], [-0.26, 2.74, 0.16], [0.04, 0.26, 3.28]]}, {"site": "Ag2", "mean": 2.5, "tensor": [[2.21, 0.02, -0.01], [-0.02, 2.07, 0.29], [1.25, 0.35, 3.21]]}, {"site": "Ag3", "mean": 2.24, "tensor": [[2.48, 0.37, -0.89], [-0.89, 2.62, 0.22], [-0.03, -0.02, 1.63]]}, {"site": "Sb", "mean": 4.13, "tensor": [[4.18, -0.45, 0.43], [0.12, 4.47, -0.13], [-0.13, 0.15, 3.72]]}, {"site": "F1", "mean": -1.24, "tensor": [[-0.55, -0.04, -0.17], [-0.13, -0.48, -0.33], [-0.67, -0.36, -2.68]]}, {"site": "F2", "mean": -0.97, "tensor": [[-1.34, 0.81, 0.17], [1.08, -1.13, -0.26], [0.04, -0.04, -0.44]]}, {"site": "F3", "mean": -0.93, "tensor": [[-1.17, -0.43, -0.12], [-0.49, -1.02, -0.03], [-0.07, -0.06, -0.61]]}, {"site": "F4", "mean": -0.85, "tensor": [[-0.75, -0.79, 0.15], [-0.47, -1.31, 0.29], [0.01, 0.12, -0.49]]}, {"site": "F5", "mean": -0.85, "tensor": [[-0.75, 0.09, 0.08], [0.03, -0.63, -0.09], [0.1, -0.11, -1.18]]}, {"site": "F6", "mean": -0.97, "tensor": [[-1.0, 0.6, -0.05], [0.51, -1.38, 0.15], [0.02, 0.08, -0.53]]}], "infrared_active_frequencies_cm-1": [42, 46, 59, 94, 97, 108, 120, 139, 154, 159, 162, 175, 183, 203, 220, 239, 251, 264, 278, 302, 318, 472, 520, 570, 575, 600, 653], "permittivity_that_each_adds": [0.0, 0.0, 0.05, 0.23, 0.15, 0.2, 0.06, 0.03, 0.15, 0.1, 0.0, 0.08, 0.19, 0.13, 0.07, 0.02, 0.08, 0.12, 0.03, 0.05, 0.01, 0.31, 0.15, 0.11, 0.05, 0.08, 0.04], "other_optical_frequencies_cm-1": [64, 76, 80, 97, 113, 142, 152, 182, 237, 252, 266, 277, 378, 419, 486, 491, 556, 611], "highest_polar_longitudinal_frequency_cm-1": 663}, "structure": {"cell": {"a": 5.321, "b": 5.751, "c": 7.857, "alpha": 80.23, "beta": 84.71, "gamma": 87.17}, "sites": [["Ag", "1a", 0, 0, 0], ["Ag", "1b", 0, 0, 0.5], ["Ag", "1e", 0.5, 0.5, 0], ["Sb", "1h", 0.5, 0.5, 0.5], ["F", "2i", 0.1045, 0.0048, 0.7432], ["F", "2i", 0.186, 0.6654, 0.0718], ["F", "2i", 0.2332, 0.3583, 0.414], ["F", "2i", 0.336, 0.2019, 0.0571], ["F", "2i", 0.2991, 0.5129, 0.708], ["F", "2i", 0.3686, 0.8062, 0.4087]], "relaxed_in": "r²SCAN", "starting_structure": "a guess, made by putting other elements into another crystal's structure, and relaxing or resizing it with learned potentials"}, "ground_state": {"method": "r²SCAN", "program": "dft", "energy_above_hull_meV_per_atom": 2, "magnetic_order": "ferrimagnetic"}, "notes_on_the_results": {"notes": ["In r²SCAN the gap is under 0.3 eV, so the crystal was relaxed again in PBEsol+U, with a U of 5 eV on Ag. These results are for that crystal, and the structure that is given is the one from which it began. The new cell is 1.6% larger, and its gap on the k-mesh is 0.87 eV.", "The k-mesh may be coarse for the vibrations. It wasn't refined further, since a small error in their forces would change the static permittivity by under 4%.", "The least direct gap is only 0.97 eV in PBEsol+U, whose gaps are usually too narrow, so the electronic permittivity and the figures that grow with it may be too large. In our tests r²SCAN's ε∞ was 7% above measurement in GaAs, but 29% in Cu₂O, whose band edge has d states.", "Of the 2.48 that the ions add to the mean permittivity, 0.31 comes from the vibration at 472 cm⁻¹ (kinetic energy 84% F and 16% Ag) and 0.23 from that at 94 cm⁻¹ (47% Ag, 38% F and 15% Sb). The polar vibrations' mean frequency, weighted by what each adds and taken over inverse squares, is 160 cm⁻¹. That leaves out those under 94 cm⁻¹, which together add only 0.05.", "The lowest optical vibration's kinetic energy is 46% Ag, 33% F and 21% Sb, and the highest one's 77% F and 22% Sb.", "With so narrow a gap the electronic permittivity can be far off.", "The structure's symmetry forbids piezoelectricity.", "The remaining notes are on the crystal's structure and ground state.", "Its opposed Ag moments are equal, as in an antiferromagnet, and it counts as ferrimagnetic only because no symmetry relates their sites.", "Without a U, the gap in r²SCAN of a compound with moments on an open d shell can be several times too narrow."]}, "run_times": {"this_property": ["PBEsol+U single point, 4 runs (16 atoms, spin-polarised): from 8 s (24 k-points, light settings) to 19 s (48 k-points) on 4 vCPUs (AMD EPYC), summing to 50 s.", "PBEsol+U single point, 2 runs (16 atoms, spin-polarised): 22 s (168 k-points) and 27 s (192 k-points) on 16 vCPUs (AMD EPYC).", "PBEsol+U search for the lowest filling of the orbitals, 2 runs (16 atoms, 12 k-points, spin-polarised, light settings): 7 to 11 s each on 4 vCPUs (AMD EPYC).", "PBEsol+U relaxation (16 atoms, 80 k-points, spin-polarised, 9 steps): 41 s on 16 vCPUs (AMD EPYC).", "PBEsol+U single point with band energies, 2 runs (16 atoms, 168 k-points, spin-polarised): 21 s (bands at 59 k-points) and 32 s (bands at 276 k-points) on 16 vCPUs (AMD EPYC).", "PBEsol+U DFPT Γ-point phonons, permittivity and Born charges with their ground state (16 atoms, 96 k-points, further k-points of its own for the field's response, spin-polarised): 3.2 min on 16 vCPUs (AMD EPYC).", "Together these used 95 vCPU-minutes."]}}